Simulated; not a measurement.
{"material": "Y₀.₅Bi₀.₅Al₀.₅In₀.₅O₃/CaSnO₃ on SrTiO₃(001)", "family": "junctions of perovskite oxides", "design": {"substrate": "SrTiO3", "face": "001", "first": "Y0.5Bi0.5Al0.5In0.5O3", "second": "CaSnO3"}, "junction": "Y₀.₅Bi₀.₅Al₀.₅In₀.₅O₃/CaSnO₃ on SrTiO₃(001)", "structure": "perovskite", "substrate": "SrTiO₃", "face": "(001)", "method": {"program": "dft", "version": "0.2.0 for most permittivities and relaxations of superlattices", "settings": "PAW at 520 eV. Each layer is relaxed in r²SCAN as a strained bulk crystal. Its band edges are those of a dielectric-dependent hybrid, which is PBE0 with its share of exact exchange set once to the inverse of the layer's electronic permittivity in r²SCAN. r²SCAN adds the shifts from a finer k-mesh and from spin–orbit coupling. The potentials at the atoms of an r²SCAN superlattice line up the two layers, whose middles are held while the interfaces relax, and the barriers are the mean of its two interfaces'."}, "check_against_measurements": {"summary": "The barrier for holes was compared with five measured junctions (Schafranek et al., 2011; Treske et al., 2015; Baniecki et al., 2017; Kim et al., 2019; Hoffmann et al., 2026), which are too few for a verdict. Two of the five are photoemission values that their authors think 0.3 and 0.4 eV too small, and two more junctions were left out since laboratories disagree. Its mean error was 0.58 eV in a value, more than the measured values' mean size of 0.34 eV, and 0.43 eV in a change between two junctions, which beats predicting no change (0.73 eV) only through one of the five. Two barriers calculated as 1.1 eV were measured as 0.16 and 0.30 eV, and one calculated as −0.54 eV as 0.15 eV. HSE06, which hadn't been chosen beforehand, did better on the same five, with 0.37 eV in a value and 0.16 eV in a change. The barrier for electrons did worse than predicting no change, with a mean error of 1.2 eV on six junctions, whose values were derived from valence offsets and gaps, or from tunnelling fits that their authors call underestimates (Kim et al., 2017 and 2019; Cho et al., 2021). Alloys and the gaps are unchecked.", "properties": {"barrier for holes": {"bar": "missed, with too few cases, an error in a change of 0.43 eV, against a bar of 0.35 and 0.73 for predicting no change, and an error in a value of 0.58 eV, against a bar of 0.17", "least_change_taken_as_resolved": "0.75 eV"}}, "failed": {"barrier for electrons": "an error in a change of 0.83 eV, against a bar of 0.13 and 0.27 for predicting no change"}}, "warnings": "An alloy is one small ordered cell, the interfaces are undoped, and the atoms don't vibrate. Whether a layer could be grown, or would relax its strain, separate or take another structure, is untested. Each bulk layer keeps a centre of inversion, so a ferroelectric is calculated unpolarised. The superlattice's free planes can polarise. In five junctions with a titanate, barring their moves in the plane changed the r²SCAN line-up by up to 0.05 eV. Relaxed in the DFT code's r²SCAN, eleven alloys' lattice constants lay from 0.1% below to 0.8% above the interpolated ones, so an alloy's strains can be out by that much. Two B cations in equal amounts are in rock-salt order, whose gap may be far from a random alloy's. The layers share an AO plane at one interface and a BO₂ plane at the other, and the barriers are the mean of the two. Those planes leave no charge even where the cations' valences differ, so any electron gas is left out.", "definitions": "The barrier for electrons is the second layer's conduction edge less the first's, and that for holes is the first's valence edge less the second's. Of the four methods, the last is the result, and the only one that the check against measurements speaks of. The substrate only sets the lattice in the plane. Strain is positive under tension, against a lattice that in an alloy is interpolated linearly between calculated ones.", "barriers_from_the_first_layer_into_the_second_eV": {"r²SCAN": {"electrons": -1.568, "holes": 1.135}, "HSE06": {"electrons": -1.558, "holes": 1.382}, "dielectric-dependent hybrid": {"electrons": -1.424, "holes": 1.677}, "that hybrid with spin–orbit coupling": {"electrons": -0.719, "holes": 1.676}}, "calculated_alignment": "staggered (type II)", "layers": [{"material": "Y₀.₅Bi₀.₅Al₀.₅In₀.₅O₃", "is_an_ordered_model_of_an_alloy": true, "strains_along_the_cell_vectors_in_the_plane_percent": [0.18, 0.18], "principal_strains_in_the_plane_percent": [0.18, 0.18], "strain_along_the_growth_percent": 0.08, "mean_bonds_A": {"In–O": 2.163, "Al–O": 1.93}, "mean_B_O_B_angles_degrees": {"in the plane": 145.7, "across the plane": 143.9}, "electronic_permittivity_r2scan": 4.89, "share_of_exact_exchange": 0.205, "orbitals_of_the_edges_r2scan": {"valence": {"O 2p": 0.796, "In 5s": 0.005, "Y 4d": 0.016, "Bi 6s": 0.164, "Bi 6p": 0.009}, "conduction": {"O 2s": 0.159, "O 2p": 0.187, "In 5s": 0.056, "In 5p": 0.026, "Al 3p": 0.025, "Y 4s": 0.007, "Y 5s": 0.028, "Y 4d": 0.025, "Bi 6p": 0.482}}, "gap_eV": {"r²SCAN": 3.868, "HSE06": 4.561, "dielectric-dependent hybrid": 4.932, "that hybrid with spin–orbit coupling": 4.231}, "structure_before_relaxing_A": {"symbols": ["O", "O", "O", "O", "O", "O", "O", "O", "O", "O", "O", "O", "In", "Al", "Al", "In", "Y", "Bi", "Y", "Bi"], "cell": [[5.524, 0.0, 0.0], [0.0, 5.524, 0.0], [0.0, 0.0, 7.789527]], "positions": [[1.2429, 1.5191, -0.194738], [4.0049, 1.2429, 0.194738], [1.5191, 4.2811, -0.194738], [4.2811, 4.0049, 0.194738], [0.276201, 0.0, 1.947382], [2.485799, 2.762, 1.947382], [1.2429, 1.5191, 4.089501], [4.0049, 1.2429, 3.700026], [1.5191, 4.2811, 4.089501], [4.2811, 4.0049, 3.700026], [-0.276201, 0.0, 5.842145], [3.038201, 2.762, 5.842145], [0.0, 0.0, 0.0], [2.762, 2.762, 0.0], [0.0, 0.0, 3.894763], [2.762, 2.762, 3.894763], [2.762, 0.0, 1.947382], [0.0, 2.762, 1.947382], [2.762, 0.0, 5.842145], [0.0, 2.762, 5.842145]]}, "structure_after_relaxing_A": {"symbols": ["O", "O", "O", "O", "O", "O", "O", "O", "O", "O", "O", "O", "In", "Al", "Al", "In", "Y", "Bi", "Y", "Bi"], "cell": [[5.524, 0.0, 0.0], [0.0, 5.524, 0.0], [-0.067836, -0.08969, 7.804374]], "positions": [[1.162141, 1.617919, 7.344608], [3.707858, 1.132567, 0.413434], [1.748306, 4.301743, 7.39094], [4.294024, 3.816391, 0.459766], [0.621407, 0.101219, 2.07655], [2.180219, 2.982166, 1.833088], [0.987759, 1.5073, 4.363367], [3.904688, 0.978469, 3.447911], [1.551476, 4.455841, 4.356463], [4.468405, 3.92701, 3.441007], [4.834757, -0.190909, 5.727824], [3.275945, 2.452144, 5.971286], [0.0, 0.0, -0.0], [2.762, 2.762, 0.0], [-0.033918, -0.044845, 3.902187], [2.728082, 2.717155, 3.902187], [2.815906, -0.311696, 1.914785], [-0.096246, 2.509902, 1.964005], [2.640258, 0.222006, 5.889589], [0.028411, 2.924408, 5.840368]]}}, {"material": "CaSnO₃", "is_an_ordered_model_of_an_alloy": false, "strains_along_the_cell_vectors_in_the_plane_percent": [-1.23, -1.23], "principal_strains_in_the_plane_percent": [-1.23, -1.23], "strain_along_the_growth_percent": 0.82, "mean_bonds_A": {"Sn–O": 2.053}, "mean_B_O_B_angles_degrees": {"in the plane": 146.3, "across the plane": 147.1}, "electronic_permittivity_r2scan": 3.89, "share_of_exact_exchange": 0.257, "orbitals_of_the_edges_r2scan": {"valence": {"O 2p": 0.989, "Sn 4d": 0.005, "Ca 3p": 0.006}, "conduction": {"O 2s": 0.253, "O 2p": 0.213, "Sn 5s": 0.388, "Ca 3s": 0.007, "Ca 4s": 0.139}}, "gap_eV": {"r²SCAN": 3.435, "HSE06": 4.385, "dielectric-dependent hybrid": 5.185, "that hybrid with spin–orbit coupling": 5.189}, "structure_before_relaxing_A": {"symbols": ["O", "O", "O", "O", "O", "O", "O", "O", "O", "O", "O", "O", "Sn", "Sn", "Sn", "Sn", "Ca", "Ca", "Ca", "Ca"], "cell": [[5.524, 0.0, 0.0], [0.0, 5.524, 0.0], [0.0, 0.0, 7.968127]], "positions": [[1.2429, 1.5191, -0.199221], [4.0049, 1.2429, 0.199221], [1.5191, 4.2811, -0.199221], [4.2811, 4.0049, 0.199221], [0.276176, 0.0, 1.992032], [2.485824, 2.762, 1.992032], [1.2429, 1.5191, 4.183284], [4.0049, 1.2429, 3.784843], [1.5191, 4.2811, 4.183284], [4.2811, 4.0049, 3.784843], [-0.276176, 0.0, 5.976095], [3.038176, 2.762, 5.976095], [0.0, 0.0, 0.0], [2.762, 2.762, 0.0], [0.0, 0.0, 3.984064], [2.762, 2.762, 3.984064], [2.762, 0.0, 1.992032], [0.0, 2.762, 1.992032], [2.762, 0.0, 5.976095], [0.0, 2.762, 5.976095]]}, "structure_after_relaxing_A": {"symbols": ["O", "O", "O", "O", "O", "O", "O", "O", "O", "O", "O", "O", "Sn", "Sn", "Sn", "Sn", "Ca", "Ca", "Ca", "Ca"], "cell": [[5.524, 0.0, 0.0], [0.0, 5.524, 0.0], [0.0, 0.0, 7.974237]], "positions": [[1.088994, 1.664017, 7.544875], [3.850994, 1.097983, 0.429362], [1.673006, 4.426017, 7.544875], [4.435006, 3.859983, 0.429362], [0.55669, 0.193987, 1.993559], [2.20531, 2.955987, 1.993559], [1.088994, 1.664017, 4.41648], [3.850994, 1.097983, 3.557757], [1.673006, 4.426017, 4.41648], [4.435006, 3.859983, 3.557757], [4.96731, -0.193987, 5.980678], [3.31869, 2.568013, 5.980678], [0.0, 0.0, 0.0], [2.762, 2.762, 0.0], [0.0, 0.0, 3.987119], [2.762, 2.762, 3.987119], [2.826311, -0.269662, 1.993559], [-0.064311, 2.492338, 1.993559], [2.697689, 0.269662, 5.980678], [0.064311, 3.031662, 5.980678]]}}], "superlattice": {"thicknesses_A": {"CaSnO₃": 21.9, "Y₀.₅Bi₀.₅Al₀.₅In₀.₅O₃": 25.4}, "atoms_held": [1, 3, 6, 8, 11, 14, 17, 20, 23, 26, 29, 31, 34, 36, 39, 42, 45, 48, 51, 53, 56, 59, 63, 66, 70, 73, 76, 79, 82, 85, 89, 92, 95, 98, 102, 105, 108, 111, 115, 118], "structure_before_relaxing_A": {"symbols": ["O", "O", "O", "O", "O", "O", "O", "O", "O", "O", "O", "O", "O", "O", "O", "O", "O", "O", "O", "O", "O", "O", "O", "O", "O", "O", "O", "O", "O", "O", "O", "O", "O", "Sn", "Sn", "Sn", "Sn", "Sn", "Sn", "Sn", "Sn", "Sn", "Sn", "Sn", "Ca", "Ca", "Ca", "Ca", "Ca", "Ca", "Ca", "Ca", "Ca", "Ca", "Ca", "O", "O", "O", "O", "O", "O", "O", "O", "O", "O", "O", "O", "O", "O", "O", "O", "O", "O", "O", "O", "O", "O", "O", "O", "O", "O", "O", "O", "O", "O", "O", "O", "O", "O", "O", "O", "O", "O", "O", "In", "In", "In", "Al", "Al", "Al", "Al", "Al", "Al", "Al", "In", "In", "In", "Y", "Y", "Y", "Bi", "Bi", "Bi", "Y", "Y", "Y", "Y", "Bi", "Bi", "Bi"], "cell": [[5.524, 0.0, 0.0], [0.0, 5.524, 0.0], [-0.220467, -0.291493, 47.293367]], "positions": [[0.868527, 1.372524, 46.864005], [1.088994, 1.664017, 7.544875], [1.088994, 1.664017, 15.519112], [3.850994, 1.097983, 8.403599], [3.850994, 1.097983, 16.377836], [1.452539, 4.134524, 46.864005], [1.673006, 4.426017, 7.544875], [1.673006, 4.426017, 15.519112], [4.435006, 3.859983, 8.403599], [4.435006, 3.859983, 16.377836], [0.55669, 0.193987, 1.993559], [0.55669, 0.193987, 9.967796], [0.55669, 0.193987, 17.942033], [2.20531, 2.955987, 1.993559], [2.20531, 2.955987, 9.967796], [2.20531, 2.955987, 17.942033], [1.088994, 1.664017, 4.41648], [1.088994, 1.664017, 12.390717], [1.088994, 1.664017, 20.364954], [3.850994, 1.097983, 3.557757], [3.850994, 1.097983, 11.531994], [3.850994, 1.097983, 19.506231], [1.673006, 4.426017, 4.41648], [1.673006, 4.426017, 12.390717], [1.673006, 4.426017, 20.364954], [4.435006, 3.859983, 3.557757], [4.435006, 3.859983, 11.531994], [4.435006, 3.859983, 19.506231], [4.96731, 5.330013, 5.980678], [4.96731, 5.330013, 13.954915], [3.31869, 2.568013, 5.980678], [3.31869, 2.568013, 13.954915], [3.31869, 2.568013, 21.929152], [0.0, 0.0, -0.0], [0.0, 0.0, 7.974237], [0.0, 0.0, 15.948474], [2.762, 2.762, 7.974237], [2.762, 2.762, 15.948474], [0.0, 0.0, 3.987119], [0.0, 0.0, 11.961356], [0.0, 0.0, 19.935593], [2.762, 2.762, 3.987119], [2.762, 2.762, 11.961356], [2.762, 2.762, 19.935593], [2.826311, 5.254338, 1.993559], [2.826311, 5.254338, 9.967796], [2.826311, 5.254338, 17.942033], [5.459689, 2.492338, 1.993559], [5.459689, 2.492338, 9.967796], [-0.064311, 2.492338, 17.942033], [2.697689, 0.269662, 5.980678], [2.697689, 0.269662, 13.954915], [0.064311, 3.031662, 5.980678], [0.064311, 3.031662, 13.954915], [0.064311, 3.031662, 21.929152], [1.213018, 1.685186, 23.420479], [1.145182, 1.595496, 31.224853], [1.077346, 1.505806, 39.029227], [3.690899, 1.110144, 24.293679], [3.623063, 1.020455, 32.098053], [3.555227, 0.930765, 39.902427], [3.707858, 1.132567, 0.413434], [1.799183, 4.36901, 23.466811], [1.731347, 4.27932, 31.271185], [1.663511, 4.189631, 39.075559], [4.277065, 3.793968, 24.340011], [4.209229, 3.704278, 32.144385], [4.141393, 3.614588, 39.948759], [4.294024, 3.816391, 0.459766], [0.604448, 0.078796, 25.956795], [0.536612, -0.010894, 33.761169], [0.468776, -0.100584, 41.565543], [2.16326, 2.959743, 25.713333], [2.095424, 2.870053, 33.517707], [2.027588, 2.780363, 41.322081], [0.9708, 1.484877, 28.243612], [0.902964, 1.395187, 36.047986], [0.835128, 1.305497, 43.85236], [3.887729, 0.956047, 27.328156], [3.819893, 0.866357, 35.13253], [3.752057, 0.776666, 42.936904], [1.534517, 4.433418, 28.236708], [1.466681, 4.343728, 36.041082], [1.398845, 4.254039, 43.845456], [4.451446, 3.904588, 27.321252], [4.38361, 3.814898, 35.125626], [4.315774, 3.725207, 42.93], [4.885634, -0.123641, 21.803695], [4.817798, 5.310668, 29.608069], [4.749962, 5.220979, 37.412443], [4.682126, 5.131288, 45.216817], [3.258986, 2.429722, 29.851531], [3.19115, 2.340032, 37.655905], [3.123314, 2.250342, 45.460279], [-0.016959, -0.022422, 23.880245], [-0.084795, -0.112112, 31.684619], [-0.152631, -0.201802, 39.488993], [2.745041, 2.739578, 23.880245], [2.677205, 2.649888, 31.684619], [2.609369, 2.560198, 39.488993], [2.762, 2.762, 0.0], [-0.050877, -0.067267, 27.782432], [-0.118713, -0.156958, 35.586806], [-0.186549, -0.246648, 43.39118], [2.711123, 2.694733, 27.782432], [2.643287, 2.605043, 35.586806], [2.575451, 2.515352, 43.39118], [2.798947, 5.189882, 25.79503], [2.731111, 5.100192, 33.599404], [2.663275, 5.010502, 41.403778], [-0.113205, 2.487479, 25.84425], [5.342959, 2.39779, 33.648624], [5.275123, 2.308099, 41.452998], [2.691135, 0.289273, 21.96546], [2.623299, 0.199583, 29.769834], [2.555463, 0.109893, 37.574208], [2.487627, 0.020204, 45.378582], [0.011452, 2.901986, 29.720613], [-0.056384, 2.812296, 37.524987], [-0.12422, 2.722606, 45.329361]]}, "structure_after_relaxing_A": {"symbols": ["O", "O", "O", "O", "O", "O", "O", "O", "O", "O", "O", "O", "O", "O", "O", "O", "O", "O", "O", "O", "O", "O", "O", "O", "O", "O", "O", "O", "O", "O", "O", "O", "O", "Sn", "Sn", "Sn", "Sn", "Sn", "Sn", "Sn", "Sn", "Sn", "Sn", "Sn", "Ca", "Ca", "Ca", "Ca", "Ca", "Ca", "Ca", "Ca", "Ca", "Ca", "Ca", "O", "O", "O", "O", "O", "O", "O", "O", "O", "O", "O", "O", "O", "O", "O", "O", "O", "O", "O", "O", "O", "O", "O", "O", "O", "O", "O", "O", "O", "O", "O", "O", "O", "O", "O", "O", "O", "O", "O", "In", "In", "In", "Al", "Al", "Al", "Al", "Al", "Al", "Al", "In", "In", "In", "Y", "Y", "Y", "Bi", "Bi", "Bi", "Y", "Y", "Y", "Y", "Bi", "Bi", "Bi"], "cell": [[5.524, 0.0, 0.0], [0.0, 5.524, 0.0], [-0.220467, -0.291493, 47.293367]], "positions": [[0.981145, 1.337472, 46.910453], [1.088994, 1.664017, 7.544875], [1.084752, 1.671152, 15.532367], [3.850994, 1.097983, 8.403599], [3.855598, 1.104115, 16.38428], [1.457474, 4.074968, 46.903462], [1.673006, 4.426017, 7.544875], [1.674703, 4.429381, 15.526372], [4.435006, 3.859983, 8.403599], [4.431608, 3.865572, 16.374475], [0.527535, 0.188461, 1.988576], [0.55669, 0.193987, 9.967796], [0.5714, 0.198572, 17.94642], [2.257831, 2.926024, 1.903251], [2.20531, 2.955987, 9.967796], [2.197064, 2.964004, 17.967344], [1.071671, 1.66861, 4.375997], [1.088994, 1.664017, 12.390717], [1.141482, 1.619857, 20.446475], [3.824816, 1.068975, 3.547051], [3.850994, 1.097983, 11.531994], [3.860512, 1.105911, 19.499222], [1.664585, 4.420189, 4.372719], [1.673006, 4.426017, 12.390717], [1.717049, 4.462561, 20.425278], [4.441223, 3.8445, 3.542595], [4.435006, 3.859983, 11.531994], [4.4518, 3.853253, 19.458156], [4.969063, 5.328906, 5.977783], [4.96731, 5.330013, 13.954915], [3.299099, 2.568851, 5.959532], [3.31869, 2.568013, 13.954915], [3.315516, 2.533563, 21.957873], [-0.042845, -0.008924, 0.044684], [0.0, 0.0, 7.974237], [0.0011, 0.000243, 15.947358], [2.762, 2.762, 7.974237], [2.759897, 2.764485, 15.956911], [-0.018444, -0.002658, 3.982323], [0.0, 0.0, 11.961356], [0.001196, -0.008741, 19.926726], [2.754259, 2.753998, 3.92813], [2.762, 2.762, 11.961356], [2.786573, 2.774818, 19.967722], [2.801909, 5.245323, 1.935929], [2.826311, 5.254338, 9.967796], [2.83842, 5.255491, 17.946967], [5.487132, 2.521417, 1.963985], [5.459689, 2.492338, 9.967796], [-0.066883, 2.486909, 17.917594], [2.690689, 0.265683, 5.950588], [2.697689, 0.269662, 13.954915], [0.056369, 3.021337, 5.961109], [0.064311, 3.031662, 13.954915], [0.061597, 3.011344, 22.019097], [1.229934, 1.667388, 23.43223], [1.145182, 1.595496, 31.224853], [1.081635, 1.509165, 39.041385], [3.694386, 1.097106, 24.231883], [3.623063, 1.020455, 32.098053], [3.565231, 0.943549, 39.936311], [3.800799, 1.134471, 0.359824], [1.788415, 4.353899, 23.470255], [1.731347, 4.27932, 31.271185], [1.66925, 4.196218, 39.090669], [4.294458, 3.77366, 24.295022], [4.209229, 3.704278, 32.144385], [4.142742, 3.622084, 39.975876], [4.365509, 3.830061, 0.379444], [0.619392, 0.068486, 25.968029], [0.536612, -0.010894, 33.761169], [0.46537, -0.090375, 41.589654], [2.177905, 2.96174, 25.706134], [2.095424, 2.870053, 33.517707], [2.025892, 2.786722, 41.350484], [0.98357, 1.475384, 28.247118], [0.902964, 1.395187, 36.047986], [0.844557, 1.286296, 43.905786], [3.892114, 0.949594, 27.310658], [3.819893, 0.866357, 35.13253], [3.750239, 0.774069, 43.00786], [1.530549, 4.416101, 28.246583], [1.466681, 4.343728, 36.041082], [1.387804, 4.256484, 43.880336], [4.458435, 3.903598, 27.300242], [4.38361, 3.814898, 35.125626], [4.305552, 3.740169, 42.977349], [4.87296, -0.22431, 21.853237], [4.81684, 5.3083, 29.60374], [4.749962, 5.220979, 37.412443], [4.706404, 5.145189, 45.315927], [3.260759, 2.427364, 29.848968], [3.19115, 2.340032, 37.655905], [3.051895, 2.270251, 45.510897], [0.009069, -0.017771, 23.903715], [-0.084795, -0.112112, 31.684619], [-0.149627, -0.197062, 39.500873], [2.727257, 2.744796, 23.842207], [2.677205, 2.649888, 31.684619], [2.609108, 2.56592, 39.505948], [2.80662, 2.757062, 0.101577], [-0.046896, -0.067753, 27.779225], [-0.118713, -0.156958, 35.586806], [-0.172066, -0.245918, 43.420569], [2.724733, 2.689754, 27.774556], [2.643287, 2.605043, 35.586806], [2.560491, 2.520961, 43.433982], [2.81321, 5.185558, 25.773124], [2.731111, 5.100192, 33.599404], [2.667709, 5.019253, 41.439978], [-0.088963, 2.501918, 25.812893], [5.342959, 2.39779, 33.648624], [5.269231, 2.319995, 41.487612], [2.685188, 0.321142, 22.055778], [2.622468, 0.197851, 29.765311], [2.555463, 0.109893, 37.574208], [2.465973, 0.028748, 45.421754], [0.022709, 2.900741, 29.709018], [-0.056384, 2.812296, 37.524987], [-0.149837, 2.693726, 45.417271]]}}, "run_times": ["r²SCAN relaxation of a strained layer in the DFT code, 4 runs (20 atoms): 25 to 82 s each on 16 vCPUs (AMD EPYC).", "r²SCAN bands and permittivity of a strained layer in the DFT code, 2 runs (20 atoms): 103 to 197 s each on 16 vCPUs (AMD EPYC, Intel Xeon).", "r²SCAN, HSE06, dielectric-dependent hybrid and spin–orbit levels of a strained layer in the DFT code, 2 runs (20 atoms): 98 to 201 s each on 16 vCPUs (AMD EPYC, Intel Xeon).", "r²SCAN relaxation of the superlattice (120 atoms): 219 s on 16 vCPUs (Intel Xeon)."]}